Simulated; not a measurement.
{"formula": "YSF", "space_group": "P4/nmm", "property": "point defect", "of": {"defect": "interstitial H"}, "method": {"name": "HSE06 supercell at one k-point, with the atoms held where r²SCAN left them after a search in PBEsol, and corrected for its size", "program": "VASP 6.6.1, with our DFT code for the band gap and the permittivities, and pydefect 0.10.1 for the correction", "known_error": "Hydrogen's levels were 0.09 eV from measured ones on average in eight semiconductors."}, "notes": ["Charges from +1 to −1 were calculated, in a supercell of 48 atoms whose images lie 10.2 Å apart. There, at one mean-value k-point, away from Γ, VASP relaxed eleven defect structures with PBEsol, and then, with r²SCAN, the best at each charge that the defect held. A relaxation stops, often at its first step in the second functional, once it is predicted to gain under 4 meV more in the first or 8 meV in the second, and that gain is counted. One that runs out of steps may have up to 50 meV left. The size correction (after Kumagai and Oba) uses a static permittivity of 14.4 to 16.1 by axis.", "Only its likeliest places were calculated, so a lower one may have been missed. Only the nearest neighbours are listed, so longer bonds may be left out.", "A shallow level's depth isn't the hybrid's own, since the model takes its mass and permittivity from the study in r²SCAN.", "The remaining notes are on the crystal's structure and ground state.", "The gap in r²SCAN is typically 20 to 30% too narrow, by our tests."], "caution": "Some of these results are doubtful; see the notes after them.", "structure": {"origin_choice": 2, "cell": {"a": 3.777, "c": 6.822}, "sites": [["Y", "2c", 0.25, 0.25, 0.227], ["S", "2c", 0.25, 0.25, 0.6457], ["F", "2a", 0.75, 0.25, 0]], "relaxed_in": "r²SCAN", "starting_structure": "a calculated one from the Materials Project"}, "values": {"host_band_gap_eV": 2.28, "stable_charges": [1, 0], "transition_levels": [{"charges": "+1/0", "above_valence_band_eV": 2.26, "below_conduction_band_eV": 0.02, "kind": "shallow donor"}]}, "ground_state": {"method": "r²SCAN", "program": "our DFT code", "energy_above_hull_meV_per_atom": 0, "magnetic_order": "none"}, "notes_on_the_results": {"notes": ["VASP then ran HSE06 on three of the defect's structures and on the perfect cell, with the atoms held. Those are the states that were stable in r²SCAN or might become so, and the hybrid hasn't tested any other charge. The valence-band top is the perfect cell's highest level, moved by r²SCAN's step from its k-point to the true top, and the gap of 2.3 eV is HSE06's by our DFT code.", "As the Fermi level rises through the gap, the defect's charge goes from +1 to 0. (+1/0) is shallow: no deeper state of its electron was found, and a hydrogen-like model with a calculated band mass of 0.41 free-electron masses binds it by roughly 0.023 eV. No negative state was found to be stable in the gap (though the crossing (+1/−1) lies only 0.21 eV inside the conduction band).", "Counting from the valence-band top, the study from r²SCAN's energies, in the same gap, has (+1/0) shallow, about 0.023 eV from the conduction-band bottom by a hydrogen-like model.", "At a charge of +1, it has 2 S at 1.53 to 1.63 Å.", "In HSE06 some of the charge is in a band at a charge of 0, so that state is left out.", "These further numbers aren't settled. A state at a charge of 0 isn't counted, since some of the charge is in a band. If it is counted, then by HSE06's own states, at +1, 0 and −1, (+1/0) lies 0.57 eV inside the conduction band. The energy of so spread an electron depends on the cell. At its one k-point, the perfect crystal's lowest empty level lies 0.91 eV above the conduction-band bottom, and the electron gains up to 0.17 eV by exchange with itself.", "The remaining notes are on the crystal's structure and ground state.", "Only estimates put some other structures of this formula higher, so one may still be lower. They rest partly on a stored DFT result in our DFT code's r²SCAN, and partly on a structure that a learned potential relaxed, and DFT didn't."]}, "run_times": {"this_property": ["Our DFT code, r²SCAN single point (6 atoms, 100 k-points): 4 s on 4 vCPUs (AMD EPYC).", "Our DFT code, HSE06 single point (6 atoms, 108 k-points): 10 s on 16 vCPUs (AMD EPYC).", "Our DFT code, r²SCAN single point with band energies (6 atoms, 216 k-points, bands at 4 k-points): 6 s on 4 vCPUs (AMD EPYC).", "Our DFT code, r²SCAN DFPT Γ-point phonons, permittivity and Born charges with their ground state (6 atoms, 150 k-points, further k-points of its own for the field's response): 30 s on 4 vCPUs (AMD EPYC).", "pydefect, finite-size charge corrections, 13 runs: 2 to 3 s each on 4 vCPUs (AMD EPYC), summing to 28 s.", "Its runs, timed or not, include those on the perfect crystal, and the semilocal search for the defect's structures."]}}